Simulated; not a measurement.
{"formula": "Ti5Si3", "space_group": "P6_3/mcm", "property": "relaxed structure and ground state", "method": {"name": "SCAN", "program": "VASP 6.6.1", "in_general": "The crystal is relaxed with density functional theory in VASP, a plane-wave PAW code, using SCAN, a meta-GGA functional, with spin. DFT starts from a learned potential's guess (PET-MAD or PET-OMat) where that lies near the starting structure, and from the starting structure too where the guess goes far. A few collinear magnetic orders are tried wherever a moment survives, and the relaxation keeps the starting symmetry unless such an order lowers it. All this is at 0 K, for perfectly ordered crystals, without zero-point energy, spin–orbit coupling, a Hubbard U or long-range dispersion forces. VASP gives the energies, forces and stresses, and our own optimiser moves the atoms and the cell, with the stress corrected for the finite cutoff."}, "structure": {"cell": {"a": 7.442, "c": 5.103}, "sites": [["Ti", "4d", "1/3", "2/3", 0], ["Ti", "6g", 0.25, 0, 0.25], ["Si", "6g", 0.6079, 0, 0.25]], "relaxed_in": "SCAN", "starting_structure": "a measured one from the Crystallography Open Database", "before_relaxation": {"space_group": "P6_3/mcm", "cell": {"a": 7.465, "c": 5.162}, "sites": [["Ti", "4d", "1/3", "2/3", 0], ["Ti", "6g", 0.23, 0, 0.25], ["Si", "6g", 0.6, 0, 0.25]]}}, "values": {"volume_Å3_per_atom": 15.3, "density_g_per_cm3": 4.39, "formation_energy_eV_per_atom": -0.789, "band_gap_eV": 0.0, "magnetic_order": "none"}, "measured": ["Measured at an unlisted temperature: a = 7.465 Å and c = 5.162 Å (Journal of Metals 3, 772, 1951; COD 1541130). The relaxed volume is 1.8% smaller. In the measured cell, the relaxed fractional coordinates put every atom within 0.15 Å of its measured place."], "notes_on_the_results": {"notes": ["Relaxed Ti₅Si₃: space group P6_3/mcm, 16 atoms in the primitive cell, 15.30 Å³ per atom, 4.39 g/cm³", "Neighbours: Ti1 has 8 Ti (2 at 2.55 and 6 at 3.12 Å) and 6 Si at 2.62 Å. Ti2 has 5 Si (2 at 2.56, 1 at 2.66 and 2 at 2.76 Å) and 10 Ti (4 at 3.12, 4 at 3.16 and 2 at 3.22 Å). Si has 9 Ti at 2.56 to 2.76 Å. The shortest Si–Si distance is 3.02 Å.", "Formation energy: −0.789 eV per atom, from ω-Ti (space group P6/mmm, ferrimagnetic in SCAN, unlike the real metal; SCAN puts this form 27 meV per atom lower than hcp Ti) and Si (space group Fd-3m).", "Magnetism: no moments. Weak ones appear on a coarse mesh of k-points, but not on the finest.", "Band gap (SCAN): none, so it is a metal. The density of states at the Fermi level, averaged over about 0.1 eV, is 0.48 per eV per atom."]}, "run_times": {"this_calculation": ["VASP, SCAN single point, 4 runs (16 atoms): from 6.3 min (150 k-points, light settings) to 13 min (150 k-points, spin-polarised, light settings) on 4 vCPUs (Intel Xeon), summing to 39 min.", "VASP, SCAN single point, 2 runs (16 atoms, 216 k-points, spin-polarised): 9.2 to 13 min each on 16 vCPUs (AMD EPYC).", "The learned potential PET-OMat, finite-difference Hessian to precondition DFT's relaxation, 3 runs (16 atoms): 6 to 13 s each on 4 vCPUs (AMD EPYC), summing to 29 s.", "VASP, SCAN relaxation, 3 runs (16 atoms): from 8.8 min (216 k-points, 3 steps) to 28 min (96 k-points, spin-polarised, 4 steps) on 16 vCPUs, summing to 47 min.", "VASP, SCAN single point with band energies (16 atoms, 216 k-points, bands at 72 k-points): 6.9 min on 16 vCPUs (AMD EPYC).", "Together these used 23 vCPU-hours."]}}